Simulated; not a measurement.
{"formula": "Hg2Sb2O7", "space_group": "Fd-3m", "property": "relaxed structure and formation energy", "method": {"name": "r²SCAN", "program": "our DFT code", "known_error": "On oxides and halides in our tests, it missed measured formation enthalpies by 0.07 eV per atom and volumes by 1% on average. Its competing phases and elements may have used one too. Put on one zero, their energies agreed within 0.13 meV per atom in nine of ten, but about one magnetic run in fifty ended in another state."}, "notes": ["A learned potential took the relaxation's first steps, and DFT finished it. No distortion of lower symmetry was looked for, except any that an order of spins or orbitals brings, so the crystal may be unstable against one.", "The values with spin–orbit coupling rest on a further run, with no atom moved. All the others leave it out. In our tests on six compounds, our DFT code and VASP differed by 0.01 eV per atom on average in the coupling's effect on the formation energy.", "The hull is built from a list of measured and predicted phases of these elements, in the same method. Most of those were relaxed by a learned potential and then loosely by DFT, which in a few left the potential's cell as it was.", "A label such as O1 counts that element's sites, in the structure's order.", "Our list of phases has no other structure of this formula, so none was compared.", "With spin–orbit coupling a gap in r²SCAN is usually too narrow, so it needn't be nearer the real one than the gap without."], "caution": "Some of these results are doubtful; see the notes after them.", "structure": {"origin_choice": 2, "cell": {"a": 10.397}, "sites": [["Hg", "16c", 0, 0, 0], ["Sb", "16d", 0.5, 0.5, 0.5], ["O", "8a", 0.125, 0.125, 0.125], ["O", "48f", 0.4301, 0.125, 0.125]], "relaxed_in": "r²SCAN", "before_relaxation": {"source": "a calculated one from the Materials Project", "space_group": "Fd-3m", "origin_choice": 2, "cell": {"a": 10.407}, "sites": [["Hg", "16c", 0, 0, 0], ["Sb", "16d", 0.5, 0.5, 0.5], ["O", "8a", 0.125, 0.125, 0.125], ["O", "48f", 0.4301, 0.125, 0.125]]}}, "values": {"formation_energy_eV_per_atom": -1.18, "energy_above_hull_meV_per_atom": 0, "cohesive_energy_eV_per_atom": 3.53, "band_gap_eV": 0.53, "gap_is_direct": false, "least_direct_gap_eV": 0.79, "density_g_per_cm3": 8.94, "volume_Å3_per_atom": 12.77, "magnetic_order": "none", "formation_energy_with_spin_orbit_eV_per_atom": -1.164, "band_gap_with_spin_orbit_eV": 0.38, "least_direct_gap_with_spin_orbit_eV": 0.56, "dimensions_of_bonding": 3, "is_polar": false, "nearest_neighbours_Å": {"Sb–O": 1.98, "Hg–O": 2.25}, "neighbours": {"Hg": "8 O (2 at 2.25 and 6 at 2.62 Å, the nearest two 180° apart)", "Sb": "6 O at 1.98 Å [SbO₆ octahedron]", "O1": "4 Hg at 2.25 Å", "O2": "2 Sb at 1.98 Å (137° apart) and 2 Hg at 2.62 Å"}, "shortest_distances_of_other_pairs_Å": {"Hg–Hg": 3.68, "Hg–Sb": 3.68, "Sb–Sb": 3.68}, "lowest_mixture_of_other_formulas": [{"formula": "HgSb2O6", "space_group": "P-31m", "share_of_atoms": 0.818, "formation_energy_eV_per_atom": -1.282, "structure_is_from": "the Materials Project"}, {"formula": "HgO", "space_group": "Pnma", "share_of_atoms": 0.182, "formation_energy_eV_per_atom": -0.403, "structure_is_from": "the Materials Project"}], "energy_above_that_mixture_meV_per_atom": -58}, "notes_on_the_results": {"notes": ["With a gap as narrow as this crystal's, r²SCAN can put the wrong valley lowest, as it does in Ge.", "Through its 8 O, Hg shares edges with 6 Hg and 6 Sb. Through its 6 O, Sb shares edges with 6 Hg, and corners with 6 Sb (Sb–O–Sb 137°).", "The formation energy is relative to solid Hg, rhombohedral Sb and O₂ molecules.", "The relaxed crystal is itself among the listed phases, one from the Materials Project, and the Materials Project or the COD lists a sample in its space group.", "No moments survive from a start with parallel spins.", "The band gap is indirect, from L to Γ. The least direct gap lies at Γ.", "At its size, the gap in r²SCAN is typically 20 to 40% too narrow, by our tests, and can be under half the real one."]}, "run_times": {"relaxation_and_ground_state": ["The learned potential PET-MAD, first guess at the structure, which DFT may not use (22 atoms): 9 s on 4 vCPUs (Intel Xeon).", "Our DFT code, r²SCAN single point, 4 runs (22 atoms): from 9 s (128 k-points) to 12 s (5×5×5 k-mesh) on 4 vCPUs (AMD EPYC), summing to 42 s.", "Our DFT code, r²SCAN relaxation (22 atoms, 4×4×4 k-mesh, 5 steps): 14 s on 4 vCPUs (AMD EPYC).", "Our DFT code, r²SCAN single point with band energies (22 atoms, 5×5×5 k-mesh, bands at 33 k-points): 8 s on 16 vCPUs (AMD EPYC).", "Our DFT code, r²SCAN single point with band energies (22 atoms, 5×5×5 k-mesh, bands at 17 k-points): 17 s on 4 vCPUs (AMD EPYC).", "Our DFT code, r²SCAN+SOC single point with band energies, 2 runs (22 atoms, 4×4×4 k-mesh): 12 s (with a search for the band edges over many further k-points) and 18 s (bands at 8 k-points) on 16 vCPUs (AMD EPYC).", "Together these used 16 vCPU-minutes."]}}